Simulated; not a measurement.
{"formula": "NaTlReCl6", "space_group": "P-31c", "property": "electric field gradients and quadrupole couplings", "method": {"name": "r²SCAN+rVV10", "program": "dft", "known_error": "In our tests on 74 crystals, none a known magnet or with a U, 83 quadrupole couplings lay typically 10% from the measured ones, but small ones can be far off, and in four salts with nearly degenerate d orbitals Fe's Mössbauer splittings were mostly 1.6 to 3 times too large."}, "notes": ["The gradients are for atoms at rest. Vzz is the tensor's principal value of largest size. A coupling is the size of eQVzz/h, for the isotope's tabulated quadrupole moment Q (Stone, IAEA, INDC(NDS)-0833, 2021). The gradients are calculated with harder PAW data than usual, which can change the gradients at elements other than Re by about a tenth.", "Spin–orbit coupling is left out, which can move the gradients at and beside Tl and Re. In our tests it moved some heavy elements' by next to nothing, and Bi's in Bi₂Se₃ by over half.", "The gradients are those of the magnetic state, whose order, uneven filling of the orbitals or slight distortion can give a site a gradient or an asymmetry that the structure's symmetry forbids. Where it makes a site's atoms differ, the largest is given. An NQR line leaves out the hyperfine field of that order, which would split it.", "The remaining notes are on the crystal's structure and ground state.", "Without a U, the gap in r²SCAN+rVV10 of a compound with moments on an open d shell can be several times too narrow.", "With spin–orbit coupling a gap in r²SCAN+rVV10 is usually too narrow, so it needn't be nearer the real one than the gap without.", "The magnetic orders were compared without spin–orbit coupling, which is strong on Re, and can change which is lowest.", "r²SCAN+rVV10 can choose the wrong magnetic order, or give one to a crystal that really has none."], "caution": "The crystal's structure or ground state is in some doubt; see the notes after the results.", "structure": {"cell": {"a": 6.817, "c": 12.764}, "sites": [["Na", "2c", "1/3", "2/3", 0.25], ["Tl", "2b", 0, 0, 0], ["Re", "2d", "2/3", "1/3", 0.25], ["Cl", "12i", 0.044, 0.3927, 0.6421]], "relaxed_in": "r²SCAN+rVV10", "starting_structure": "a calculated one from the Alexandria database"}, "values": {"sites": {"Na": {"Vzz_1e21_V_per_m2": 0.39, "asymmetry": 0.01, "isotope": "23Na", "quadrupole_coupling_size_MHz": 0.97, "highest_NQR_line_MHz": 0.485}, "Tl": {"Vzz_1e21_V_per_m2": -1.82, "asymmetry": 0.07}, "Re": {"Vzz_1e21_V_per_m2": -0.49, "asymmetry": 0.29, "Vzz_axis": "along c", "isotope": "187Re", "quadrupole_coupling_size_MHz": 22.8, "highest_NQR_line_MHz": 6.74}, "Cl": {"Vzz_1e21_V_per_m2": 15.2, "asymmetry": 0.18, "isotope": "35Cl", "quadrupole_coupling_size_MHz": 30.1, "highest_NQR_line_MHz": 15.1}}}, "ground_state": {"method": "r²SCAN+rVV10", "program": "dft", "energy_above_hull_meV_per_atom": 64, "magnetic_order": "antiferromagnetic"}, "notes_on_the_results": {"notes": ["By Löwdin's projections, Re's d orbitals hold 5.27 electrons, and dxy + dx²−y² − (dxz + dyz)/2 − dz² is +0.02, with z along the axis of Vzz. These counts move charge from anions to cations, so they compare only between sites with like neighbours, and to about 0.03 electron. A positive imbalance makes Vzz more positive, but uneven p orbitals, which aren't counted, often outweigh it.", "The remaining notes are on the crystal's structure and ground state.", "The ground state's band edges weren't searched for again with spin–orbit coupling, so its gap with that may be too wide."]}, "run_times": {"this_property": ["r²SCAN+rVV10 single point with electric field gradients (36 atoms, 54 k-points, spin-polarised, 800 eV cutoff): 5.8 min on 16 vCPUs (Intel Xeon).", "r²SCAN+rVV10 single point (36 atoms, 54 k-points, spin-polarised): 3.0 min on 16 vCPUs (Intel Xeon).", "Together these used 2.4 vCPU-hours."]}}